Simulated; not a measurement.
{"formula": "ZnCoGe2O6", "space_group": "P-1", "property": "altermagnetism and spin splitting", "method": {"name": "r²SCAN+U (U = 2.3 eV on Co)", "program": "dft", "known_error": "Its classing of a given order agreed with a second analysis for all 137 antiferromagnets in our tests, so it is as sure as the calculated order and structure."}, "notes": ["The remaining notes are on the crystal's structure and ground state.", "In our tests on oxides, the gap in r²SCAN with a U missed measured ones by 0.5 eV on average, and was about as often too wide as too narrow.", "r²SCAN+U can choose the wrong magnetic order, or give one to a crystal that really has none.", "With a U, an order of the d orbitals can distort a crystal far more than it really does."], "structure": {"cell": {"a": 5.188, "b": 6.65, "c": 6.651, "alpha": 85.64, "beta": 81.08, "gamma": 80.69}, "sites": [["Zn", "2i", 0.2494, 0.264, 0.233], ["Co", "2i", 0.251, 0.9089, 0.5937], ["Ge", "2i", 0.2192, 0.7914, 0.1063], ["Ge", "2i", 0.2798, 0.3939, 0.707], ["O", "2i", 0.0829, 0.2928, 0.9261], ["O", "2i", 0.1114, 0.6276, 0.6393], ["O", "2i", 0.1356, 0.9724, 0.2916], ["O", "2i", 0.3643, 0.2063, 0.5279], ["O", "2i", 0.3862, 0.8597, 0.8732], ["O", "2i", 0.4184, 0.573, 0.2082]], "relaxed_in": "r²SCAN+U (U = 2.3 eV on Co)", "starting_structure": "a calculated one from the Materials Project"}, "values": {"is_altermagnet": false, "largest_spin_moment_within_a_sphere_μB": 2.62}, "ground_state": {"method": "r²SCAN+U", "program": "dft", "energy_above_hull_meV_per_atom": 38, "magnetic_order": "antiferromagnetic"}, "notes_on_the_results": {"notes": ["In the calculated order, spins are parallel out to 5.19 Å, and opposed in all of the Co–Co pairs at 5.75 Å and in all at 5.77 Å. The real crystal's pattern can be another.", "It isn't an altermagnet, since a translation takes one spin's atoms to the other's, which makes the two spins' bands the same at every k-point. None of the orders that were searched is one.", "The remaining notes are on the crystal's structure and ground state.", "The crystal's structure is within 0.1 Å of space group C2/c.", "The crystal's relaxation began in space group C2/c with 20 atoms in the primitive cell, and didn't keep that symmetry."]}}